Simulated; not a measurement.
{"formula": "Cs2HgO2", "space_group": "I4/mmm", "property": "large polarons", "method": {"name": "r²SCAN+rVV10, by Fröhlich's model and Feynman's solution of it, from the band masses, the Born charges and the vibrations at Γ, with the response to a field in r²SCAN", "program": "dft", "known_error": "In our tests on six simple semiconductors and halides, the electrons' coupling lay within 20% of the value that follows from measurements in five (listed by Devreese, arXiv:cond-mat/0004497) and was half of it in CuCl (whose measured phonon we took from memory), and holes, edges of d or f bands and compounds of Pb, Bi or Po weren't tested."}, "notes": ["Spin–orbit coupling is left out. Where an edge is made of the levels of Hg, other than s levels, it can change that carrier's mass severalfold, and the other values change with the mass.", "Masses are in electron masses, at the polar phonons' energy from each band edge, and α is the Fröhlich coupling. The model leaves out short-range forces, which can trap a carrier whatever its α.", "Here k is in the reciprocal vectors of the cell that is given.", "The remaining notes are on the crystal's structure and ground state.", "The gap in r²SCAN+rVV10 is typically 20 to 30% too narrow, by our tests."], "caution": "Some of these results are doubtful; see the notes after them.", "values": {"electron_frohlich_coupling": 4.4, "electron_polaron_binding_meV": 114, "electron_polaron_mass_m_e": 2.9, "hole_frohlich_coupling": 6.52, "hole_polaron_binding_meV": null, "hole_polaron_mass_m_e": null, "mean_longitudinal_polar_phonon_meV": 25}, "structure": {"cell": {"a": 4.347, "c": 14.501}, "sites": [["Cs", "4e", 0, 0, 0.3355], ["Hg", "2a", 0, 0, 0], ["O", "4e", 0, 0, 0.1354]], "relaxed_in": "r²SCAN+rVV10", "starting_structure": "a measured one from the Crystallography Open Database"}, "ground_state": {"method": "r²SCAN+rVV10", "program": "dft", "energy_above_hull_meV_per_atom": 0, "magnetic_order": "none"}, "notes_on_the_results": {"notes": ["ε∞ is 3.18 and ε₀ is 7.32, and 1/ε∞ − 1/ε₀, as a mean over directions, is 0.180. The longitudinal polar modes that screen most lie between 10 and 80 meV. One mean stands for them only roughly.", "Electrons, at a point near k = (0.43, 0, 0): the conductivity mass is 0.85, and α uses ⟨√m⟩² = 0.93. Summed over the polar modes, α is 4.40, and with a mean phonon of 24 meV the length √(ħ/2mω) is 13.0 Å. The polaron is bound by 114 meV, and its mass is 2.9. By direction and band, the masses run from about 0.54 to 2.2 or more, so one mass stands for them only roughly.", "Holes, at the zone-boundary point k = (0.5, 0.5, 0): the conductivity mass is 1.8, and α uses ⟨√m⟩² = 2.1. Summed over the polar modes, α is 6.52, and with a mean phonon of 24 meV the length √(ħ/2mω) is 8.6 Å. The polaron is bound by 182 meV, and its mass is 61. With the band's anisotropy, the coupling is taken to add to the polaron's mass as α = 8.12 would in a round band. By direction and band, the masses run from about 0.91 to 6.4 or more, so one mass stands for them only roughly. The polaron's binding and mass count as no value, since so strongly coupled a carrier may well trap itself and hop, which a large polaron's model doesn't describe. Another valley at Γ, 0.10 eV further from the gap, is left out."]}, "run_times": {"this_property": ["r²SCAN+rVV10 finite-difference Γ-point phonons with their ground state (5 atoms, 100 k-points): 12 s on 16 vCPUs (AMD EPYC).", "r²SCAN DFPT permittivity and Born charges with their ground state (5 atoms, 100 k-points, further k-points of its own for the field's response): 17 s on 4 vCPUs (AMD EPYC).", "r²SCAN+rVV10 single point with band energies, 5 runs (5 atoms, 64 k-points): from 4 s (bands at 3 k-points) to 8 s (bands at 98 k-points) on 4 vCPUs (AMD EPYC), summing to 27 s.", "Together these used 6.1 vCPU-minutes."]}}